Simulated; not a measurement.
{"formula": "Rh2MnSb", "space_group": "Fm-3m", "property": "Bader charges", "method": {"name": "r²SCAN, with Bader's analysis of the density", "program": "our DFT code", "known_error": "In our tests on over 100 crystals, our DFT code's and VASP's mean charges of an element differed by 0.01 e in the median, and by about 0.3 e at most, in perchlorates, where our DFT code's match a calculation with all the electrons."}, "notes": ["A Bader charge is not an oxidation state: in a salt it's usually smaller, and in an alloy it also counts how the atoms share the space.", "Our own script averages the atoms' charges, and gives any maximum of the density on a bond between two like atoms of a non-metal or metalloid to those atoms.", "Electrons between the atoms, as in an electride, count as an atom's unless the density has a maximum there.", "The values leave out spin–orbit coupling.", "The remaining notes are on the crystal's structure and ground state.", "r²SCAN can give a metal moments that are too large, or that the real one lacks, and can choose the wrong order."], "caution": "The crystal's structure or ground state is in some doubt; see the notes after the results.", "structure": {"cell": {"a": 6.281}, "sites": [["Rh", "8c", 0.25, 0.25, 0.25], ["Mn", "4a", 0, 0, 0], ["Sb", "4b", 0.5, 0.5, 0.5]], "relaxed_in": "r²SCAN", "starting_structure": "a calculated one from the Alexandria database"}, "values": {"mean_charges_e": {"Rh": -0.64, "Mn": 0.88, "Sb": 0.4}, "mean_basin_volumes_Å3": {"Rh": 17.1, "Mn": 10.7, "Sb": 17.1}}, "ground_state": {"method": "r²SCAN", "program": "our DFT code", "energy_above_hull_meV_per_atom": 61, "magnetic_order": "ferromagnetic"}, "notes_on_the_results": {"notes": ["The remaining notes are on the crystal's structure and ground state.", "Another structure of this formula, one from Alexandria in space group I4/mmm, lies 32 meV per atom below the crystal."]}, "run_times": {"this_property": ["Our DFT code, r²SCAN single point with Bader charges (4 atoms, 15×15×15 k-mesh, spin-polarised): 40 s on 4 vCPUs (Intel Xeon)."]}}